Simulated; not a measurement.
{"formula": "CaMg(CO3)2", "space_group": "R-3", "property": "point defect", "of": {"defect": "La on Ca's site"}, "method": {"name": "HSE06 supercell at one k-point, with the atoms held where r²SCAN left them after a search in PBEsol, and corrected for its size", "program": "VASP 6.6.1, with our DFT code for the band gap and the permittivities, and pydefect 0.10.1 for the correction", "known_error": "Twenty donors' levels were 0.13 eV from measured ones on average, but the eight deeper than 0.1 eV were 0.3 off and the worst 1.2."}, "notes": ["Charges from +1 to −1 were calculated, in a supercell of 80 atoms whose images lie 9.6 Å apart. There, at one mean-value k-point, away from Γ, VASP relaxed eight defect structures with PBEsol, and then, with r²SCAN, the best at each charge that the defect held. A relaxation stops, often at its first step in the second functional, once it is predicted to gain under 4 meV more in the first or 8 meV in the second, and that gain is counted. One that runs out of steps may have up to 50 meV left. The size correction (after Kumagai and Oba) uses a static permittivity of 6.4 to 8.0 by axis.", "Where La has a partly filled d or f shell, its levels are less sure, since its structures and spins are r²SCAN's, and a hybrid too can misplace such a shell.", "This La has its usual valence at a charge of +1, so at −1 the last electrons may be trapped on the host's atoms beside it. Only the nearest neighbours are listed, so longer bonds may be left out.", "The remaining notes are on the crystal's structure and ground state.", "The gap in r²SCAN is typically 20 to 30% too narrow, by our tests."], "caution": "Some of these results are doubtful; see the notes after them.", "structure": {"cell": {"a": 4.81, "c": 15.937}, "sites": [["Ca", "3a", 0, 0, 0], ["Mg", "3b", 0, 0, 0.5], ["C", "6c", 0, 0, 0.2427], ["O", "18f", 0.0342, 0.2826, 0.2437]], "relaxed_in": "r²SCAN", "starting_structure": "a measured one from the Crystallography Open Database"}, "values": {"host_band_gap_eV": 7.21, "stable_charges": [1, -1], "further_charges_may_be_stable": true, "transition_levels": [{"charges": "+1/-1", "above_valence_band_eV": 5.74, "below_conduction_band_eV": 1.47}]}, "ground_state": {"method": "r²SCAN", "program": "our DFT code", "energy_above_hull_meV_per_atom": 0, "magnetic_order": "none"}, "notes_on_the_results": {"notes": ["VASP then ran HSE06 on three of the defect's structures and on the perfect cell, with the atoms held. Those are the states that were stable in r²SCAN or might become so, and the hybrid hasn't tested any other charge. The valence-band top is the perfect cell's highest level, moved by r²SCAN's step from its k-point to the true top, and the gap of 7.2 eV is HSE06's by our DFT code.", "As the Fermi level rises through the gap, the defect's charge goes from +1 to −1. (+1/−1) lies 5.74 eV above the valence-band top and 1.47 eV below the conduction-band bottom. It takes more than one electron at once, but there the charge 0 lies 0.04 eV higher, so near that a negative U isn't shown.", "Counting from the valence-band top, the study from r²SCAN's energies, in the same gap, has (+1/0) at 5.57 eV; (0/−1) at 5.61 eV.", "At a charge of +1, it has 6 O at 2.45 Å, where Ca had 6 O at 2.38 Å. At a charge of −1, it has 7 O at 2.34 to 2.77 Å and 1 C at 2.39 Å, where Ca had 6 O at 2.38 Å, and lies 0.5 Å off the site.", "HSE06 often makes so wide a gap too narrow, by a few tenths of an eV or, in the widest, by over 2 eV, so levels may lie further from one edge or both than is given, and one just inside the true gap may be missed."]}, "run_times": {"this_property": ["Our DFT code, r²SCAN single point (10 atoms, 98 k-points): 5 s on 4 vCPUs (AMD EPYC).", "Our DFT code, HSE06 single point with band energies (10 atoms, 4×4×4 k-mesh, bands at 3 k-points): 19 s on 16 vCPUs (AMD EPYC).", "Our DFT code, r²SCAN single point with band energies (10 atoms, 196 k-points, bands at 4 k-points): 6 s on 4 vCPUs (AMD EPYC).", "Our DFT code, r²SCAN DFPT Γ-point phonons, permittivity and Born charges with their ground state (10 atoms, 98 k-points, further k-points of its own for the field's response): 12 s on 16 vCPUs (AMD EPYC).", "pydefect, finite-size charge corrections, 9 runs: 2 s each on 4 vCPUs, summing to 18 s.", "Its runs, timed or not, include those on the perfect crystal, and the semilocal search for the defect's structures."]}}